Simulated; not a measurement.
{"formula": "AgScO2", "space_group": "R-3m", "property": "infrared spectrum", "method": {"name": "r²SCAN, from the harmonic vibrations at Γ and the Born charges", "program": "dft", "known_error": "In our tests of r²SCAN on 200 measured infrared and Raman lines of 41 crystals, half of the frequencies were within 1.6% and nine in ten within 7%, soft ones worst, but no intensity was compared with a measurement."}, "notes": ["By symmetry, the optical modes are A1g + Eg, seen in Raman spectra alone; and 2A2u + 2Eu, seen in infrared spectra alone.", "The lines are at their harmonic, transverse frequencies. Stability away from Γ wasn't calculated. Intensities are areas, averaged over directions and for a mole of the formula as it's written. A relative one has the largest as 100, and is null where symmetry forbids the line. Brackets give the direction of the field that is absorbed. Only the main shares of the kinetic energy are given. A line with no motion named may still stretch bonds.", "The remaining notes are on the crystal's structure and ground state.", "r²SCAN puts Cu's and Ag's filled d levels too high, so such a compound's gap is typically 0.8 to 1.5 eV too narrow, and can close."], "structure": {"cell": {"a": 3.204, "c": 18.604}, "sites": [["Ag", "3a", 0, 0, 0], ["Sc", "3b", 0, 0, 0.5], ["O", "6c", 0, 0, 0.1116]], "relaxed_in": "r²SCAN", "starting_structure": "a calculated one from the Materials Project"}, "values": {"infrared_active_lines": 4, "strongest_line_cm-1": 344, "its_intensity_km_per_mol": 2228, "total_intensity_km_per_mol": 3255, "highest_polar_longitudinal_frequency_cm-1": 689, "lines": [{"frequency_cm-1": 93, "symmetry": "Eu (⊥ c)", "relative_intensity": 0, "raman_active": false, "kinetic_energy": "Ag 41%, Sc 40%, O 19%"}, {"frequency_cm-1": 310, "symmetry": "A2u (∥ c)", "relative_intensity": 0, "raman_active": false, "kinetic_energy": "Sc 62%, Ag 36%"}, {"frequency_cm-1": 344, "symmetry": "Eu (⊥ c)", "relative_intensity": 100, "raman_active": false, "kinetic_energy": "O 64%, Sc 36%", "motion": "stretches Sc–O"}, {"frequency_cm-1": 389, "symmetry": "Eg", "relative_intensity": null, "raman_active": true, "kinetic_energy": "O 100%", "motion": "stretches Sc–O"}, {"frequency_cm-1": 540, "symmetry": "A2u (∥ c)", "relative_intensity": 45, "raman_active": false, "kinetic_energy": "O 80%", "motion": "stretches Ag–O and Sc–O"}, {"frequency_cm-1": 640, "symmetry": "A1g", "relative_intensity": null, "raman_active": true, "kinetic_energy": "O 100%", "motion": "stretches Ag–O"}]}, "ground_state": {"method": "r²SCAN", "program": "dft", "energy_above_hull_meV_per_atom": 0, "magnetic_order": "none"}, "notes_on_the_results": {"notes": ["The Born charges, as means over directions and each element's atoms, are 0.97 for Ag, 3.93 for Sc and −2.45 for O."]}, "run_times": {"this_property": ["r²SCAN DFPT Γ-point phonons, permittivity and Born charges with their ground state (4 atoms, 196 k-points, 256-point k-mesh for the field's response in a reduced basis): 2.3 min on 4 vCPUs (AMD EPYC)."]}}